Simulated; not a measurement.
{"formula": "Cd5SeS4", "space_group": "R3m", "property": "Seebeck coefficient against doping and temperature", "of": {"carriers": "electrons"}, "method": {"name": "Boltzmann equation at a constant relaxation time, on HSE06's bands with spin–orbit coupling, as our own script fitted them to its levels and r²SCAN's", "program": "The DFT code and BoltzTraP2 26.3.1", "known_error": "In our only tests with gaps over 1 eV in r²SCAN, on three oxides and TiCoSb, whose gaps reach 2.2 eV, it fell short of all 14 measured coefficients, typically by a third. Our checks add no k-points between the lines that a note describes, so a value can occasionally be off by several times what they show, above all where many bands cross near an edge, as in a supercell."}, "notes": ["Each mass is that of one parabolic band with as many electrons and the same conductivity or Seebeck coefficient.", "The values without an axis are for grains of all orientations side by side.", "While one sign of carrier conducts, the coefficient depends on how the relaxation time changes with energy, and not on its length. The second set of values has scattering in proportion to the density of states, which in doped crystals missed measurements by more, nearly always falling short, and sometimes had the wrong sign.", "The highest power factor is sought among the dopings of 10¹⁷ to 10²¹ per cm³ that give the coefficient the carriers' own sign, and leave the Fermi level within 0.5 eV of the gap.", "Doping only moves the Fermi level in the static crystal's bands, which is crude at 10²¹ per cm³. Phonon drag and polarons are left out, and whether the crystal can be so doped or so heated isn't calculated.", "The remaining notes are on the crystal's structure and ground state.", "The gap in r²SCAN+rVV10 is typically 20 to 30% too narrow, by our tests."], "caution": "Some of these results are doubtful; see the notes after them.", "structure": {"cell": {"a": 4.171, "c": 51.13}, "sites": [["Cd", "3a", 0, 0, 0], ["Cd", "3a", 0, 0, 0.1965], ["Cd", "3a", 0, 0, 0.3987], ["Cd", "3a", 0, 0, 0.5955], ["Cd", "3a", 0, 0, 0.7976], ["Se", "3a", 0, 0, 0.6471], ["S", "3a", 0, 0, 0.0494], ["S", "3a", 0, 0, 0.2461], ["S", "3a", 0, 0, 0.4483], ["S", "3a", 0, 0, 0.8472]], "relaxed_in": "r²SCAN+rVV10", "starting_structure": "a calculated one from the Alexandria database"}, "values": {"net_doping_per_cm3": [1e+18, 1e+19, 1e+20, 1e+21], "seebeck_coefficient_microvolt_per_K": {"300 K": [-260, -98, -26, null], "600 K": [-351, -168, -51, null], "900 K": [-406, -217, -76, null]}, "seebeck_coefficient_with_scattering_by_density_of_states_microvolt_per_K": {"300 K": [-213, -63, -9, null], "600 K": [-298, -120, -20, null], "900 K": [-349, -162, -32, null]}, "seebeck_coefficient_by_axis_microvolt_per_K": {"a": {"300 K": [-260, -98, -26, null], "600 K": [-350, -168, -52, null], "900 K": [-406, -217, -77, null]}, "c": {"300 K": [-260, -98, -26, null], "600 K": [-351, -168, -50, null], "900 K": [-406, -216, -73, null]}}, "conductivity_over_relaxation_time_1e18_per_ohm_m_s": {"300 K": [0.17, 1.6, 12, null], "600 K": [0.16, 1.5, 12, null], "900 K": [0.15, 1.4, 12, null]}, "conductivity_over_relaxation_time_by_axis_1e18_per_ohm_m_s": {"a": {"300 K": [0.17, 1.6, 12, null], "600 K": [0.16, 1.5, 12, null], "900 K": [0.15, 1.4, 12, null]}, "c": {"300 K": [0.17, 1.6, 12, null], "600 K": [0.16, 1.5, 12, null], "900 K": [0.15, 1.4, 12, null]}}, "undoped_seebeck_coefficient_microvolt_per_K": {"900 K": -664}, "undoped_seebeck_coefficient_with_scattering_by_density_of_states_microvolt_per_K": {"900 K": -898}, "undoped_seebeck_coefficient_by_axis_microvolt_per_K": {"a": {"900 K": -534}, "c": {"900 K": -991}}, "undoped_conductivity_over_relaxation_time_1e18_per_ohm_m_s": {"900 K": 0.00018}, "undoped_conductivity_over_relaxation_time_by_axis_1e18_per_ohm_m_s": {"a": {"900 K": 0.00019}, "c": {"900 K": 0.00015}}, "undoped_carriers_of_each_sign_per_cm3": {"900 K": 1000000000000000.0}, "fermi_level_above_the_conduction_band_bottom_eV": {"300 K": [-0.01, 0.1, 0.41, null], "600 K": [-0.08, 0.07, 0.4, null], "900 K": [-0.17, 0.03, 0.39, null]}, "conductivity_mass_in_electron_masses": {"300 K": [0.17, 0.18, 0.23, null], "600 K": [0.18, 0.19, 0.24, null], "900 K": [0.19, 0.2, 0.24, null]}, "seebeck_mass_in_electron_masses": {"300 K": [0.16, 0.16, 0.19, null], "600 K": [0.16, 0.17, 0.19, null], "900 K": [0.17, 0.17, 0.19, null]}, "highest_power_factor_over_relaxation_time_1e10_W_per_m_K2_s": {"300 K": 1.6, "600 K": 4.4, "900 K": 7.8}, "doping_at_that_power_factor_per_cm3": {"300 K": 5e+18, "600 K": 2e+19, "900 K": 3e+19}, "seebeck_coefficient_at_that_power_factor_microvolt_per_K": {"300 K": -134, "600 K": -134, "900 K": -138}, "gap_of_these_bands_eV": 1.6}, "ground_state": {"method": "r²SCAN+rVV10", "program": "dft", "energy_above_hull_meV_per_atom": 7, "magnetic_order": "none"}, "notes_on_the_results": {"notes": ["The bands are r²SCAN's, corrected by a fit to HSE06's own levels at 34 k-points. Near the edges the fit misses a point that is left out of it by about 1 meV, on average.", "The bands have a gap of 1.60 eV, against a gap of 1.11 eV in r²SCAN with spin–orbit coupling.", "The sums count the calculated bands' states within 1.2 eV of the band edges, with BoltzTraP2's limit on the Fermi function's argument (fd._FD_XMAX) set to 60. For the second set, our script finds the mean squared velocity at each energy in bins of 0.005 meV, on up to eight randomly shifted k-meshes.", "BoltzTraP2 interpolated the bands from 325 k-points that symmetry leaves distinct, and misses further points near the edges by about 1 meV. The crystal's lattice planes lie up to 17.0 Å apart, so each k-point near a band edge was put on a line of 16 across the zone, at right angles to those planes. As a check, the sums were repeated with lines of half as many, and with a Fourier series that is smoother from one line to the next, each time with other random shifts. That changes the given tables of Seebeck coefficients and conductivities by 2% or less, with a coefficient's size taken as at least 86 μV/K and at most 500.", "The undoped values hang on the gap, and the coefficient above all on the assumption that electrons and holes have the same relaxation time. At 900 K they hold only for a perfect crystal, since a real one's defects can outnumber so few carriers. At 300 and 600 K so few carriers cross the gap that they aren't given.", "A null Seebeck coefficient at one doping is where the Fermi level would lie over 0.5 eV beyond the gap, which wasn't calculated."]}, "run_times": {"this_property": ["r²SCAN single point, 2 runs (10 atoms): 6 s (49 k-points) and 14 s (196 k-points) on 4 vCPUs.", "r²SCAN single point with band energies, 2 runs (10 atoms, 49 k-points): 8 s (bands at 3 k-points) and 13 s (bands at 28 k-points) on 4 vCPUs.", "r²SCAN+SOC single point with band energies, 6 runs (10 atoms, 49 k-points): from 18 s (bands at 24 k-points) to 57 s (bands at 91 k-points) on 16 vCPUs, summing to 4.0 min.", "r²SCAN+SOC single point with band energies (10 atoms, 49 k-points, bands at 4 k-points): 29 s on 4 vCPUs (AMD EPYC).", "Gaussian-process model of a hybrid's correction to the bands, 3 runs: 1 to 2 s each on 4 vCPUs (AMD EPYC), summing to 5 s.", "HSE06+SOC single point with band energies, 2 runs (10 atoms, 16 k-points, light settings): 4.9 min (bands at 18 k-points) and 8.7 min (bands at 12 k-points) on 16 vCPUs.", "BoltzTraP2, band interpolation and Boltzmann transport, 3 runs (10 atoms, 22 bands): from 8 s (173 irreducible k-points) to 21 s (325 irreducible k-points) on 4 vCPUs (AMD EPYC), summing to 47 s.", "Together these used 4.8 vCPU-hours."]}}